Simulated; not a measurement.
{"formula": "CoPtTe4", "space_group": "P2/m", "property": "Bader charges", "method": {"name": "r²SCAN+rVV10, with Bader's analysis of the density", "program": "our DFT code", "known_error": "In our tests on over 100 crystals, our DFT code's and VASP's mean charges of an element differed by 0.01 e in the median, and by about 0.3 e at most, in perchlorates, where our DFT code's match a calculation with all the electrons."}, "notes": ["Sites are numbered by element in the order of the structure's list, and are given only where an element's atoms differ by 0.05 e or more.", "A Bader charge is not an oxidation state: in a salt it's usually smaller, and in an alloy it also counts how the atoms share the space.", "Our own script averages the atoms' charges, and gives any maximum of the density on a bond between two like atoms of a non-metal or metalloid to those atoms.", "Electrons between the atoms, as in an electride, count as an atom's unless the density has a maximum there.", "The values leave out spin–orbit coupling."], "structure": {"cell": {"a": 5.35, "b": 3.91, "c": 6.814, "beta": 90.34}, "sites": [["Co", "1a", 0, 0, 0], ["Pt", "1f", 0, 0.5, 0.5], ["Te", "2m", 0.2502, 0, 0.319], ["Te", "2n", 0.2424, 0.5, 0.8474]], "relaxed_in": "r²SCAN+rVV10", "starting_structure": "a calculated one from the Alexandria database"}, "values": {"mean_charges_e": {"Co": 0.14, "Pt": -0.47, "Te": 0.08}, "charges_of_unlike_sites_e": {"Te1": 0.14, "Te2": 0.02}, "mean_basin_volumes_Å3": {"Co": 12.3, "Pt": 20.9, "Te": 27.3}}, "ground_state": {"method": "r²SCAN+rVV10", "program": "our DFT code", "energy_above_hull_meV_per_atom": 7, "magnetic_order": "none"}, "run_times": {"this_property": ["Our DFT code, r²SCAN+rVV10 single point with Bader charges (6 atoms, 630 k-points): 15 s on 16 vCPUs (AMD EPYC)."]}}